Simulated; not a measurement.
{"formula": "SrCu2O2", "space_group": "I4_1/amd", "property": "self-trapping of a carrier as a small polaron", "of": {"carrier": "hole"}, "method": {"name": "r²SCAN supercell at one k-point, searched from several distortions in PBEsol, with the carrier's self-interaction avoided by taking its energy from an orbital of the distorted, neutral cell and its forces from a run with a twentieth of it, and corrected for the cell's size", "program": "VASP 6.6.1, with our DFT code for the permittivities, and pydefect 0.10.1 for the correction", "known_error": "In 34 cases in oxides and halides, of which only three were free holes, it agreed with measurement on whether a carrier traps itself."}, "notes": ["The remaining notes are on the crystal's structure and ground state.", "r²SCAN binds monovalent Cu in oxides too weakly against divalent Cu and the metal, by about 0.1 eV for each Cu atom in our test against measurement. So it makes Cu₂O unstable against CuO and Cu, though the real one is stable.", "r²SCAN puts Cu's and Ag's filled d levels too high, so such a compound's gap is typically 0.8 to 1.5 eV too narrow, and can close."], "caution": "Some of these results are doubtful; see the notes after them.", "values": {"trapping_energy_eV": null}, "structure": {"origin_choice": 2, "cell": {"a": 5.459, "c": 9.795}, "sites": [["Sr", "4a", 0, 0.75, 0.125], ["Cu", "8d", 0, 0, 0.5], ["O", "8e", 0, 0.25, 0.1251]], "relaxed_in": "r²SCAN", "starting_structure": "a calculated one from the Materials Project"}, "ground_state": {"method": "r²SCAN", "program": "our DFT code", "energy_above_hull_meV_per_atom": 29, "magnetic_order": "none"}, "notes_on_the_results": {"notes": ["The supercell has 50 atoms, and its images lie 9.8 Å apart. In that cell, at one mean-value k-point, away from Γ, VASP relaxed three starting distortions with PBEsol, in which none bound the hole, and then the likeliest of them with r²SCAN. In r²SCAN, at that k-point, the undistorted cell's highest filled orbital is 86% on Cu and 14% on O, counting only what lies within spheres about the atoms. The hole's level is the energy of the highest filled orbital of the distorted, neutral cell.", "The numbers below aren't settled, and the hole may not be trapped at all, since it is spread over many atoms, and bound only by the correction for the cell's size.", "The hole may trap itself, but gains only 0.11 eV over a free one at the valence-band top, which is within this method's error. Its level lies 0.44 eV above that edge, and the distortion costs 0.33 eV of that. In this small cell the hole is on the verge of spreading out, so these numbers are for the lowest-energy structure in which it stayed localised. The true polaron may be a little wider, with a slightly different energy, and its level's depth is less certain than usual.", "24% of its orbital is on one Cu, with 44% in all on three more Cu, up to 5.3 Å away. The first Cu's 2 bonds to O, of 1.84 Å, shorten by 0.02 Å.", "These energies already include pydefect's correction for the cell's small size, mostly for the ions' polarisation beyond it. It lowers the hole's energy by 0.22 eV and deepens its level by 0.40 eV, but those parts depend on the supercell, and only the totals belong to the crystal. The correction uses a high-frequency permittivity of 5.3 to 5.7 by axis, and a static permittivity of 8.8 to 15.9 by axis.", "Starting from a distortion around O didn't leave the hole there in PBEsol.", "Hopping barrier: not settled, since hops are searched for in PBEsol, which doesn't hold the hole in this state."]}, "run_times": {"this_property": ["Our DFT code, r²SCAN single point (10 atoms, 75 k-points): 5 s on 4 vCPUs (Intel Xeon Platinum 8488C).", "Our DFT code, r²SCAN DFPT Γ-point phonons, permittivity and Born charges with their ground state (10 atoms, 5×5×5 k-mesh, further k-points of its own for the field's response): 24 s on 16 vCPUs (AMD EPYC).", "pydefect, finite-size charge corrections: 3 s on 4 vCPUs (AMD EPYC)."]}}